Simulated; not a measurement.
{"property": "charge levels of a point defect", "host": "zinc-blende GaAs", "formula": "GaAs", "space_group": "F-43m", "defect": "an interstitial H", "symbol": "H_i", "method": "The defects' values and the gaps are calculated by DFT, and not measured. The main ones are the hybrid HSE06's, with r²SCAN's beside them where those were obtained. The program is the DFT code, a plane-wave PAW code, at 420 eV, with one mean-value k-point in each supercell. In every functional the cell is held at r²SCAN's lattice, and the host's sites and the distances between them are r²SCAN's. At each charge r²SCAN relaxed many starts in the small cell (sites, bonds made or broken, spins and random moves), and the best of those in the main cell. HSE06 then relaxed the best few at the charges that might be stable, with further starts where a carrier might settle on one atom. In the main cell the lowest states' energies add r²SCAN's change from that k-point to a 2×2×2 mesh. Charged cells have Kumagai and Oba's correction (Phys. Rev. B 89, 195205), by our own code, with the static permittivity. Band edges are the perfect crystal's in the same functional, a hybrid's from a coarse mesh plus r²SCAN's change to a fine one, and they aren't shifted to the measured gap. As a check of the size, r²SCAN's lowest structures were relaxed again in the large cell. There is no spin–orbit coupling, dispersion term or vibrational energy. Each run's spin is collinear and fixed. Open shells with no net spin were tried only on dangling bonds in a covalent crystal, or where some moments had turned over by themselves. Holes on separate anions were mostly tried only with parallel spins, so their net spin is undecided.", "known_error": "Against 60 measured levels of pairs, most of them in Si and none a deep one in an oxide, this method's HSE06 missed by 0.09 eV on average and by at most 0.42, so close levels or spins may be in the wrong order, and 14 of the 60 came out metastable or at or beyond a band's edge. Against 18 measured binding energies HSE06 missed by 0.21 eV on average and by at most 0.74, nearly always binding too strongly. Other functionals' values weren't checked against measurements. Levels in wide-gap oxides and nitrides are probably less sure, since they move with the share of exact exchange. The large cell moved about 95% of r²SCAN's levels and bindings by 0.09 eV or less, though it tends to move a layered host's further. Searching 61 defects again, with three times the random moves, found a lower state in HSE06 for 5 of them, by 0.2 to 0.5 eV, and at 7 of 183 stable charges.", "definitions": "Each charge has the lowest sites, shape and spin that were found for it, so a level may join states on unlike sites. Levels are thermodynamic. Stable charges, structures and unlabelled values are HSE06's. A level at or just beyond an edge is of a localised state, and may lie inside the real gap, above all where HSE06's is too narrow. Another functional's values are for the same charges, from its own valence band, and may lie outside its own gap. They're left out where no such state was obtained in it, or its lowest isn't counted. A state isn't counted if a carrier has over 30% of its weight spread on the far half of the atoms, so shallow, hydrogen-like levels are missing, and such a donor or acceptor shows as charged across the gap. Nor is one in which the host breaks down at an extreme charge, by joining its anions with more holes than the parts bring or by further atoms leaving their sites, though most that have a milder charge's shape do count, as do most pairs with v_O at +2. Such states weren't searched in full. A state's energy is its cell's less the perfect cell's, with its electrons exchanged at the valence band's top and no reservoir for its atoms. Its nearest atoms are in Å from its middle. An atom's moment is the spin in its share of the cell, which can be a neighbour's dangling bond's. A small v is a vacancy.", "notes_with_values_in_HSE06_unless_they_name_another_method": [], "band_gap_eV": {"HSE06": 1.35, "r2SCAN": 0.96}, "stable_charges_in_HSE06": [1, -1], "charge_transition_levels": [{"transition": "(+1/-1)", "above_valence_band_eV": {"HSE06": 0.91, "r2SCAN": 0.7, "r2SCAN_in_the_large_cell": 0.7}, "below_conduction_band_in_HSE06_eV": 0.44}], "levels_of_metastable_charges_between": [{"transition": "(0/-1)", "above_valence_band_eV": {"HSE06": 0.43, "r2SCAN": 0.3, "r2SCAN_in_the_large_cell": 0.31}, "below_conduction_band_in_HSE06_eV": 0.92}], "states": [{"method": "HSE06, with r²SCAN's change to the finer mesh in its energy", "charge": 1, "stable_for_fermi_levels_eV": [0.0, 0.91], "net_spin_μB": 0, "structure": "One H lies between the sites, with 1 As at 1.53 Å. Of the host's other atoms, these have drawn apart: As–Ga from 2.45 to 3.40 Å.", "energy_eV": {"HSE06": -15.164}, "of_which_Kumagai_Oba_correction_eV": 0.094, "nearest_atoms": ["H 0.00 0.00 0.00", "As 0.88 0.88 0.89", "Ga -1.09 -1.08 -1.08", "Ga 2.16 2.16 -0.80", "Ga 2.16 -0.80 2.16", "Ga -0.80 2.16 2.16", "As 0.68 -2.23 -2.23", "As -2.24 0.69 -2.23", "As -2.24 -2.23 0.69"]}, {"method": "HSE06, with r²SCAN's change to the finer mesh in its energy", "charge": 0, "stable_for_fermi_levels_eV": null, "net_spin_μB": 1, "structure": "One H lies between the sites, with 1 Ga at 1.67 Å and 1 As at 1.72 Å. Of the host's other atoms, these have drawn apart: As–Ga from 2.45 to 3.38 Å. Its largest moments, in μB, are 0.35 on As, 0.15 on H and 0.14 on Ga.", "energy_eV": {"HSE06": -13.778}, "of_which_Kumagai_Oba_correction_eV": 0}, {"method": "HSE06, with r²SCAN's change to the finer mesh in its energy", "charge": -1, "stable_for_fermi_levels_eV": [0.91, 1.35], "net_spin_μB": 0, "structure": "One H lies between the sites, with 1 Ga at 1.67 Å.", "energy_eV": {"HSE06": -13.347}, "of_which_Kumagai_Oba_correction_eV": 0.083, "nearest_atoms": ["H 0.00 0.00 0.00", "Ga -0.96 0.96 -0.96", "Ga -1.37 -1.45 1.45", "Ga 1.45 -1.45 -1.37", "Ga 1.45 1.37 1.45", "As -2.88 -0.09 0.09", "As 0.09 -0.09 -2.89", "As 0.09 2.89 0.09", "As 0.05 -0.05 2.89", "As 0.05 -2.89 0.05", "As 2.89 -0.05 0.05"], "next_state_found": {"method": "HSE06, with r²SCAN's change to the finer mesh in its energy", "higher_by_eV": {"HSE06": 0.07}, "net_spin_μB": 0, "structure": "One H lies between the sites, with 2 Ga at 1.88 to 1.90 Å."}}], "search": {"charges_tried": [-3, -2, -1, 0, 1, 2, 3], "r2SCAN_relaxations_in_the_small_cell": 392, "r2SCAN_relaxations_in_the_main_cell": 25, "HSE06_relaxations": 7}, "host_crystal": {"lattice": "relaxed in r²SCAN", "primitive_cell_Å": ["2.8335 -2.8335 0.0000", "-2.8335 0.0000 -2.8333", "2.8335 2.8335 0.0000"], "atoms_Å": ["Ga 0.0000 0.0000 0.0000", "As 1.4167 -1.4167 -1.4167"], "static_permittivity_in_r2SCAN_xx_yy_zz": [13.6, 13.6, 13.6], "supercells": {"small": {"atoms": 64, "nearest_image_Å": 11.3}, "main": {"atoms": 216, "nearest_image_Å": 17.0, "matrix": [[3, 6, 3], [3, 0, 3], [3, 0, -3]], "k_point": [0.23, -0.23, -0.25]}, "large": {"atoms": 440, "nearest_image_Å": 23.7}}}, "run_times": ["search of many r²SCAN relaxations, four at a time, in the small cell, 7 runs (65 atoms): 560 to 2,809 s each on 16 vCPUs (AMD EPYC).", "r²SCAN relaxation, in the main cell: 72 s on 32 vCPUs (AMD EPYC).", "r²SCAN relaxation, in the main cell, 25 runs: 6 to 16 s each on one H100.", "HSE06 band edges, in the primitive cell (2 atoms): 15 s on 32 vCPUs (AMD EPYC).", "r²SCAN band edges, in the primitive cell, 2 runs (2 atoms): 6 to 25 s each on 32 vCPUs (AMD EPYC).", "HSE06 relaxation, in the main cell, 8 runs: 16 to 46 s each on one H100.", "r²SCAN single point, in the main cell on 2×2×2 k-points: 273 s on 32 vCPUs (AMD EPYC).", "r²SCAN single point, in the main cell on 2×2×2 k-points, 12 runs: 11 to 21 s each on one H100.", "r²SCAN single point, in the main cell, 6 runs: 5 to 9 s each on one H100.", "r²SCAN relaxation, in the large cell, 4 runs: 14 to 37 s each on one H100."]}